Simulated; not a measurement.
{"title": "N (adatom) + Ge (top layer) → N (top layer) + Ge (adatom), on Ge(001)-2×1, with its path", "sort": "an adatom's exchange into the top layer", "process": "epitaxy on Ge from the vapour, or its doping, pretreatment or contamination", "equation": "N (adatom) + Ge (top layer) → N (top layer) + Ge (adatom)", "surface": "Ge(001)-2×1: rows of dimers, eight to a cell. It is clean. Before the step it holds one adatom, in the lowest place that was found outside the top layer. The displaced atom ends wherever the lowest path that was found leaves it, which needn't be its own lowest place.", "series": [{"series": "an adatom's exchange into the top layer, as the dopant changes (crystal: Ge; face: (001)-2×1; cover: none)", "what_changes": "the dopant", "here": "N"}, {"series": "an adatom's exchange into the top layer, as the crystal changes (dopant: N; face: (001)-2×1; cover: none)", "what_changes": "the crystal", "here": "Ge"}], "method": {"slab": "The slab has 7 atomic layers, and was built at the bulk's r²SCAN+rVV10 lattice constants. Its lowest two layers are held, as is the underside's ending of H. The top's reconstruction and cover were chosen, and weren't tested against others. For this record DFT relaxed all but the 64 held atoms of the slab's 145 (Ge₁₁₂NH₃₂), in a periodic cell of 16.00 by 16.00 Å at 90° (2.56 nm²) that is 22.5 Å high.", "dft": "Plane-wave PAW DFT in our DFT code, with a cutoff of 510 eV (around which the plane waves fade out), the single k-point (0.25, 0.25), Gaussian smearing of 0.02 eV and a dipole correction. Structures were converged on r²SCAN+rVV10's own forces, to 0.03 eV/Å unless a doubt says otherwise, by our optimiser, in which a learned potential only chooses the next point. Each energy is then a single point with a search for lower electronic states, magnetic ones included. The values in HSE06-D3(BJ), rev-vdW-DF2 and RPBE are such single points on r²SCAN+rVV10's structures, and not those methods' own minima or saddles. RPBE has no dispersion term, so can put a state that dispersion binds, as it does a large adsorbed molecule, far too high.", "search": "Paths were searched with the potential PET-MAD (PET-MAD-S 1.6, learned from r²SCAN without spin), with D3(BJ) added. It relaxed 28 chains of images to 7 given ends, and found 28 paths, repeats included. 5 of the lowest paths were then tried in DFT. The record gives one that runs downhill from the gas if there is one, and otherwise the lowest, preferring those without side reactions. Each saddle has a negative curvature in DFT, and was followed down on both sides. A lower path, or another reaction altogether, may exist.", "zero_point_terms": "They are harmonic, from the vibrations of 5 atoms at and around the reacting bonds, with all the others held. Each is for r²SCAN+rVV10's own states, and needn't suit a method whose value is between others.", "warnings": "The optimiser's points go through the program's interface for dynamics, which can warn of a trajectory's energy whenever the search jumps to an unrelated structure. A real change of electronic state at a given structure shows against its single point, and is then listed as a doubt."}, "known_errors": ["This sort of step hasn't been checked against measurements. Where 17 of our saddles' energies from the gas were set against experiments, mostly for small molecules on silicon and metals, r²SCAN+rVV10 was off by 0.38 eV on average (70% of their mean size), and too low in 16. On the same structures the error was 0.30 eV (55%) in rev-vdW-DF2, 0.28 eV (51%) in RPBE.", "In 94 random steps of this kind, a second search with two to four times the tries found a path more than 0.1 eV lower, or one with no barrier, in 6, where barriers averaged 1.0 eV. Six slower ones hadn't ended, and neither search can find a mechanism that wasn't among its routes.", "On our structures, mostly of non-metals, VASP's single points repeated 133 of r²SCAN+rVV10's barriers to 0.008 eV on average (1% of their mean size), and 159 reaction energies to 0.012 eV (1%). A finer k-mesh moved such values by under 0.01 eV on average (under 1%), and by 0.17 eV at most.", "Energies are electronic ones, extrapolated to no smearing, with no zero-point, thermal or entropy terms and no spin–orbit coupling. They hold for this slab and coverage, and the slab's size wasn't varied for this case."], "reacting_bonds": {"site_and_mechanism": "the N adatom takes a top Ge atom's place, and pushes it out onto the surface"}, "outcome": "4 saddles were found on the path.", "values": [{"quantity": "barrier", "definition": "The energy of saddle 4 less that of the surface before the step. It's the path's largest rise from a minimum to a later saddle. The path itself starts 0.09 eV above the latter, and no barrier between those two was calculated. In rev-vdW-DF2 and RPBE, another of the path's saddles or minima gives a larger value, which is the one given.", "eV": {"r²SCAN+rVV10": 0.43, "HSE06-D3(BJ)": 0.52, "rev-vdW-DF2": 0.37, "RPBE": 0.32}, "agreement": "The slab's 3 methods with dispersion span 0.15 eV, or 35% of r²SCAN+rVV10's value.", "zero_point_term_to_add_eV": {"r²SCAN+rVV10": -0.03}}, {"quantity": "reverse barrier", "definition": "The energy of saddle 2 less that of intermediate 3. It's the largest such rise on the way back from the path's end. In RPBE, another of the path's saddles or minima gives a larger value, which is the one given.", "eV": {"r²SCAN+rVV10": 0.33, "HSE06-D3(BJ)": 0.4, "rev-vdW-DF2": 0.44, "RPBE": 0.42}, "agreement": "The slab's 3 methods with dispersion span 0.11 eV, or 33% of r²SCAN+rVV10's value.", "zero_point_term_to_add_eV": {"r²SCAN+rVV10": -0.01}}, {"quantity": "reaction energy", "definition": "The energy of the path's end less that of the surface before the step. It's negative where the step releases energy. The product is the minimum in which this path ends, and may not be the lowest.", "eV": {"r²SCAN+rVV10": 0.15, "HSE06-D3(BJ)": 0.22, "rev-vdW-DF2": -0.16, "RPBE": -0.1}, "agreement": "The slab's 3 methods with dispersion disagree on the sign, and span 0.38 eV, or 253% of r²SCAN+rVV10's value. RPBE, without dispersion, has the opposite sign to r²SCAN+rVV10.", "zero_point_term_to_add_eV": {"r²SCAN+rVV10": -0.01}}, {"quantity": "reaction energy to the lowest product found", "definition": "The same equation's energy, to the lowest product found, which DFT relaxed from a like state that this or another case had reached on the same face. This case's series take this value. In it Ge12 is bonded to Ge11, Ge15 and Ge27; N145 is bonded to Ge24, Ge28 and Ge11. It's the lower of the two in r²SCAN+rVV10, but in rev-vdW-DF2 the product of the plain reaction energy lies lower.", "eV": {"r²SCAN+rVV10": -0.04, "HSE06-D3(BJ)": 0.07, "rev-vdW-DF2": -0.11, "RPBE": -0.14}, "agreement": "The slab's 3 methods with dispersion disagree on the sign, and span 0.18 eV. RPBE, without dispersion, has the same sign as r²SCAN+rVV10."}], "rate_constants": {"about": "log₁₀ of rates in s⁻¹ over one saddle at one site, by harmonic transition-state theory. Each takes its method's energies, and r²SCAN+rVV10's quantum vibrations of the atoms that the zero-point terms cover, with those under 50 cm⁻¹ raised to that. The spread is that of the methods with dispersion. It isn't the whole error, since tunnelling, other paths, anharmonic motion and the other atoms' entropy are left out. None is given where a barrier is too low for the theory, or from a molecule that the method binds by under 3kT. They haven't been checked against measurements, and aren't rates of growth or etching.", "tables": [{"of": "From the surface before the step over saddle 4. In rev-vdW-DF2 and RPBE another saddle or minimum gives a larger rise, so there the step is probably slower.", "rates": [{"celsius": 300, "log10_per_second": {"r²SCAN+rVV10": 9.1, "HSE06-D3(BJ)": 8.3, "rev-vdW-DF2": 11.5, "RPBE": 10.7}, "spread_in_decades": 3.2}, {"celsius": 400, "log10_per_second": {"r²SCAN+rVV10": 9.7, "HSE06-D3(BJ)": 9.0, "rev-vdW-DF2": 11.7, "RPBE": 11.0}, "spread_in_decades": 2.7}, {"celsius": 500, "log10_per_second": {"r²SCAN+rVV10": 10.1, "HSE06-D3(BJ)": 9.5, "rev-vdW-DF2": 11.8, "RPBE": 11.2}, "spread_in_decades": 2.3}]}, {"of": "Backwards from intermediate 3 over saddle 2. In RPBE another saddle or minimum gives a larger rise, so there the step is probably slower.", "rates": [{"celsius": 300, "log10_per_second": {"r²SCAN+rVV10": 9.5, "HSE06-D3(BJ)": 8.9, "rev-vdW-DF2": 8.5, "RPBE": 9.1}, "spread_in_decades": 1.0}, {"celsius": 400, "log10_per_second": {"r²SCAN+rVV10": 9.9, "HSE06-D3(BJ)": 9.4, "rev-vdW-DF2": 9.1, "RPBE": 9.6}, "spread_in_decades": 0.8}, {"celsius": 500, "log10_per_second": {"r²SCAN+rVV10": 10.2, "HSE06-D3(BJ)": 9.8, "rev-vdW-DF2": 9.5, "RPBE": 10.0}, "spread_in_decades": 0.7}]}]}, "notes": ["The search met a form of the surface 0.09 eV below the one that it began from, and energies count from the lower. A state that doesn't share that form may be too high by about as much.", "HSE06-D3(BJ)'s values are less sure, since the program warned of the path's end (gap may close).", "rev-vdW-DF2's values are less sure, since the program warned of saddle 4 (unconfirmed state).", "RPBE's values are less sure, since the program warned of saddle 4 (unconfirmed state)."], "states": {"about": "All of these are r²SCAN+rVV10's, unless a key names another method. An atom's number is its place in the cell, and a bonded neighbour is any atom within about 1.3 times the sum of the covalent radii, which at a saddle can be a mere contact. Energies count from the surface before the step, with any arriving gas far away. An imaginary wavenumber is from DFT's curvature along a direction that the optimiser's model gave, so its size is a lower limit. Bader's charges are left out where their basins were doubtful, and on a slab with covalent bonds between like atoms, where their signs can mislead. Löwdin's are on another scale, and are too positive by the electrons that their orbitals miss, as their mean shows. Atoms' moments are Hirshfeld's. A slab's gap and edges are those of the whole thin slab at its k-points, surface states and underside included, so they aren't the material's own. Those points omit Γ, so they can overstate even the slab's gap, and serve only to compare states. The dipole is the whole cell's, and is positive where its positive end is on top.", "in_order": [{"state": "the surface before the step", "is": "a minimum", "energy_eV": 0.0, "bonded_neighbours_Å": {"Ge16": "N145 1.75, Ge32 2.45, Ge28 2.46", "N145": "Ge16 1.75, Ge15 1.78"}, "loewdin_charges_e": {"Ge16": 0.58, "N145": -0.77, "mean of all atoms": 0.03}, "moments_muB": {"cell": 1.0, "Ge15": 0.36, "N145": 0.11}, "gap_eV": {"r²SCAN+rVV10": 0.43, "HSE06-D3(BJ)": 0.73}, "band_edges_from_the_vacuum_eV": {"r²SCAN+rVV10": {"highest_filled": -4.89, "lowest_empty": -4.46}, "HSE06-D3(BJ)": {"highest_filled": -4.96, "lowest_empty": -4.22}}, "dipole_e_Å": -0.2}, {"state": "the path's start", "is": "a minimum", "energy_eV": 0.09}, {"state": "saddle 1", "is": "a saddle", "energy_eV": 0.1, "imaginary_wavenumber_per_cm": 81, "bonded_neighbours_Å": {"Ge16": "N145 1.73, Ge28 2.46, Ge32 2.46", "N145": "Ge16 1.73, Ge15 1.81"}, "loewdin_charges_e": {"Ge16": 0.51, "N145": -0.68, "mean of all atoms": 0.03}, "moments_muB": {"cell": 1.0, "N145": 0.34, "Ge31": 0.11}, "gap_eV": {"r²SCAN+rVV10": 0.35, "HSE06-D3(BJ)": 0.66}, "dipole_e_Å": -0.19}, {"state": "intermediate 1", "is": "a minimum", "energy_eV": 0.0}, {"state": "saddle 2", "is": "a saddle", "energy_eV": 0.34, "imaginary_wavenumber_per_cm": 78, "bonded_neighbours_Å": {"Ge16": "N145 1.81, Ge28 2.50, Ge32 2.57", "N145": "Ge16 1.81, Ge15 1.83, Ge32 2.30"}, "loewdin_charges_e": {"Ge16": 0.4, "N145": -0.7, "mean of all atoms": 0.03}, "moments_muB": {"cell": 1.0, "Ge15": 0.31, "Ge16": 0.29, "Ge28": 0.11}, "gap_eV": {"r²SCAN+rVV10": 0.53, "HSE06-D3(BJ)": 0.81}, "dipole_e_Å": -0.09, "other_bonds_since_the_reactants": "Ge32–N145 formed"}, {"state": "intermediate 2", "is": "a minimum", "energy_eV": 0.1, "other_bonds_since_the_reactants": "Ge32–N145 formed"}, {"state": "saddle 3", "is": "a saddle", "energy_eV": 0.12, "imaginary_wavenumber_per_cm": 106, "bonded_neighbours_Å": {"Ge16": "N145 1.85, Ge28 2.49", "N145": "Ge16 1.85, Ge15 1.87, Ge32 1.95"}, "loewdin_charges_e": {"Ge16": 0.39, "N145": -0.72, "mean of all atoms": 0.03}, "moments_muB": {"cell": 1.0, "Ge15": 0.24}, "gap_eV": {"r²SCAN+rVV10": 0.26, "HSE06-D3(BJ)": 0.53}, "dipole_e_Å": -0.1, "other_bonds_since_the_reactants": "Ge32–N145 formed"}, {"state": "intermediate 3", "is": "a minimum", "energy_eV": 0.01, "bonded_neighbours_Å": {"Ge16": "N145 1.81, Ge28 2.55", "N145": "Ge16 1.81, Ge15 1.95, Ge32 1.95"}, "loewdin_charges_e": {"Ge16": 0.45, "N145": -0.71, "mean of all atoms": 0.03}, "moments_muB": {"cell": 1.0, "Ge16": 0.21, "Ge28": 0.18, "N145": 0.13}, "gap_eV": {"r²SCAN+rVV10": 0.38, "HSE06-D3(BJ)": 0.66}, "dipole_e_Å": -0.09, "other_bonds_since_the_reactants": "Ge32–N145 formed"}, {"state": "saddle 4", "is": "a saddle", "energy_eV": 0.43, "imaginary_wavenumber_per_cm": 123, "bonded_neighbours_Å": {"Ge16": "N145 1.88, Ge15 2.59, Ge28 2.73", "N145": "Ge16 1.88, Ge32 1.92, Ge15 2.07"}, "loewdin_charges_e": {"Ge16": 0.4, "N145": -0.71, "mean of all atoms": 0.03}, "moments_muB": {"cell": 1.0, "Ge16": 0.15, "Ge11": 0.13, "N145": 0.13, "Ge28": 0.12}, "gap_eV": {"r²SCAN+rVV10": 0.35, "HSE06-D3(BJ)": 0.59}, "dipole_e_Å": -0.07, "other_bonds_since_the_reactants": "Ge15–Ge16 and Ge32–N145 formed, and Ge16–Ge32 parted"}, {"state": "the path's end", "is": "a minimum", "energy_eV": 0.15, "bonded_neighbours_Å": {"Ge16": "N145 1.97, Ge15 2.52", "N145": "Ge16 1.97, Ge32 2.00, Ge28 2.00, Ge15 2.19"}, "loewdin_charges_e": {"Ge16": 0.36, "N145": -0.7, "mean of all atoms": 0.03}, "moments_muB": {"cell": 1.0, "Ge11": 0.18, "Ge3": 0.16, "Ge16": 0.14, "Ge8": 0.13}, "gap_eV": {"r²SCAN+rVV10": 0.25, "HSE06-D3(BJ)": 0.41}, "dipole_e_Å": -0.04, "other_bonds_since_the_reactants": "Ge15–Ge16, Ge28–N145 and Ge32–N145 formed, and Ge16–Ge32 parted"}]}, "structures": {"about": "Positions in Å of the reacting groups and the atoms that hold them, with the vacuum along +z. The slab is periodic in its plane, so two bonded atoms may be printed a cell apart. The minima and saddles are r²SCAN+rVV10's.", "the path's start": "Ge15 8.22 11.99 16.00; Ge16 11.57 12.00 15.04; Ge28 11.96 9.77 14.07; Ge32 11.96 14.24 14.08; N145 10.02 11.98 15.79", "saddle 1": "Ge15 8.23 12.07 15.96; Ge16 11.52 12.00 15.04; Ge28 11.97 9.76 14.12; Ge32 11.96 14.22 14.06; N145 10.03 12.22 15.90", "saddle 2": "Ge15 8.79 12.20 15.41; Ge16 12.17 11.89 15.40; Ge28 11.99 9.74 14.13; Ge32 11.77 14.13 14.20; N145 10.55 12.69 15.51", "saddle 3": "Ge15 9.09 12.26 15.37; Ge16 12.46 11.75 15.53; Ge28 12.03 9.75 14.10; Ge32 11.62 14.18 14.13; N145 10.90 12.60 15.02", "saddle 4": "Ge15 9.21 12.07 15.36; Ge16 11.55 11.48 16.31; Ge28 11.85 9.91 14.10; Ge32 11.76 14.00 13.99; N145 11.15 12.31 14.67", "the path's end": "Ge15 9.14 11.95 15.26; Ge16 11.24 11.34 16.50; Ge28 11.76 10.21 13.96; Ge32 11.79 13.84 14.06; N145 11.24 12.02 14.65"}, "run_times": ["relaxations with the learned potential PET-MAD and D3(BJ), 5 runs (145 atoms): 77 to 193 s each on 8 vCPUs (AMD EPYC, Intel Xeon).", "a run of our DFT code that needed more memory, 8 runs (145 atoms): 583 to 5,001 s each on 16 vCPUs (AMD EPYC, AMD EPYC 9755, Intel Xeon).", "r²SCAN+rVV10 relaxation in our DFT code, with the learned potential PET-MAD choosing the steps, 3 runs (145 atoms): 566 to 777 s each on 32 vCPUs (AMD EPYC, AMD EPYC 9755, Intel Xeon).", "r²SCAN+rVV10 single point in our DFT code, with a search for lower electronic states, 15 runs (145 atoms): 323 to 1,685 s each on 16 vCPUs (AMD EPYC, AMD EPYC 9755, Intel Xeon, Intel Xeon 6975P-C).", "search for the step's paths with the learned potential PET-MAD and D3(BJ) (145 atoms): 2,671 s on 16 vCPUs (AMD EPYC).", "r²SCAN+rVV10 relaxation in our DFT code, with the learned potential PET-MAD choosing the steps, 3 runs (145 atoms): 637 to 827 s each on 16 vCPUs (AMD EPYC).", "r²SCAN+rVV10 search for saddles and their ends in our DFT code, with the learned potential PET-MAD choosing the steps (145 atoms): 15,070 s on 32 vCPUs (Intel Xeon).", "rev-vdW-DF2 single point in our DFT code, with a search for lower electronic states, 3 runs (145 atoms): 252 to 286 s each on 16 vCPUs (AMD EPYC, Intel Xeon 6975P-C).", "RPBE single point in our DFT code, with a search for lower electronic states, 3 runs (145 atoms): 238 to 664 s each on 16 vCPUs (AMD EPYC, AMD EPYC 9755, Intel Xeon).", "HSE06-D3(BJ) single point in our DFT code, with a search for lower electronic states, 3 runs (145 atoms): 37 to 44 s each on one H100.", "rev-vdW-DF2 single points on 5 structures in our DFT code, with a search for lower electronic states (145 atoms): 1,926 s on 16 vCPUs (AMD EPYC).", "RPBE single points on 5 structures in our DFT code, with a search for lower electronic states (145 atoms): 1,899 s on 16 vCPUs (AMD EPYC).", "HSE06-D3(BJ) single points on 5 structures in our DFT code, with a search for lower electronic states (145 atoms): 200 s on one H100.", "r²SCAN+rVV10 force constants by finite differences in our DFT code, 3 runs (145 atoms): 1,732 to 2,713 s each on 16 vCPUs (AMD EPYC).", "r²SCAN+rVV10 force constants by finite differences in our DFT code, 4 runs (145 atoms): 1,590 to 3,550 s each on 32 vCPUs (AMD EPYC, Intel Xeon)."]}